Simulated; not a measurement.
{"formula": "La16Al13", "space_group": "P-62m", "property": "orbital make-up of the electronic states", "method": {"name": "r²SCAN, with Löwdin's projections of the states", "program": "our DFT code", "known_error": "In our tests on 61 crystals, our DFT code and VASP agreed within 0.05 eV on a centre and 1 point on a share nine times in ten, but another choice of orbitals often changes a share by 10 to 60% of itself, and typically moves a centre by 0.1 eV, or by 0.3 for an early metal's d and 0.7 for a metal's p."}, "notes": ["Our DFT code projects the states on free atoms' orbitals, made orthogonal by Löwdin's method, and our own script averages over energy, so counts and shares are approximate.", "A shell's centre is the mean energy of the middle 80% of its filled states, over all its element's atoms, and its marks are the means around their 10% and 90% points. Its count includes its share of the bonds, so a formally empty shell has one too.", "Energies are from the Fermi level, and states are counted down to −12 eV, or −17 for La 5d and Al 3p. A shell may have gaps between its marks, so its centre is a mean and needn't be a level. Weight in a distant band can pull a mark far out, and the centre too.", "Densities of states are of both spins, and are converged to about 5%, except beside narrow peaks and in dips. Those at the Fermi level are averaged over about 0.1 eV, so beside a steep edge they take in its tail.", "The rest of the states lies in shells that aren't named, such as most elements' outer s, or in no orbital, as between the atoms. Most metals' empty p shells aren't projected on, so their neighbours' counts and shares take in part of that weight.", "The d shell of La is wide enough to take in part of the neighbours' states, so its weight in the filled states and at the Fermi level can be too high.", "The f shell of La is empty in the free atom, so its count is mixed in from other states, and its weight in the filled states and at the Fermi level depends much on the projection."], "caution": "The crystal's structure or ground state is in some doubt; see the notes after the results.", "values": {"filled_shells": {"La 5d": {"electrons_per_atom": 2.2, "centre_eV": -1.49, "lower_mark_eV": -4.4, "upper_mark_eV": -0.3}, "La 4f": {"electrons_per_atom": 0.1, "centre_eV": -0.98, "lower_mark_eV": -3.0, "upper_mark_eV": -0.2}, "Al 3p": {"electrons_per_atom": 2.1, "centre_eV": -1.76, "lower_mark_eV": -4.6, "upper_mark_eV": -0.6}}, "states_at_the_fermi_level_per_eV_per_atom": 0.71, "mean_states_per_eV_per_atom_in_ranges_from_the_fermi_level": {"−1.5 to 0 eV": 0.91, "−0.3 to 0 eV": 0.58, "0 to 0.3 eV": 0.93, "0 to 1.5 eV": 1.1}, "shares_at_the_fermi_level_percent": {"La 5d": 68, "Al 3p": 16, "La 4f": 7, "the rest": 9}, "states_at_the_fermi_level_per_eV_per_atom_of_its_element": {"La 5d": 0.88, "La 4f": 0.091, "Al 3p": 0.25}}, "structure": {"cell": {"a": 9.184, "c": 11.231}, "sites": [["La", "3f", 0.263, 0, 0], ["La", "3g", 0.7712, 0, 0.5], ["La", "4h", "1/3", "2/3", 0.3364], ["La", "6i", 0.6116, 0, 0.1643], ["Al", "2c", "1/3", "2/3", 0], ["Al", "2e", 0, 0, 0.2371], ["Al", "3g", 0.4206, 0, 0.5], ["Al", "6i", 0.2849, 0, 0.2907]], "relaxed_in": "r²SCAN", "starting_structure": "a measured one from the Crystallography Open Database"}, "ground_state": {"method": "r²SCAN", "program": "our DFT code", "energy_above_hull_meV_per_atom": 5, "magnetic_order": "ferrimagnetic", "kind_of_order_is_decided_in_this_method": false}, "notes_on_the_results": {"notes": ["Within 1.5 eV of the Fermi level the density of states, per eV and atom and averaged over about 0.1 eV, is highest (1.62) at the upper end of that range. Within 1.5 eV of the Fermi level it is lowest (0.59) at −0.20 eV.", "The remaining notes are on the crystal's structure and ground state.", "The magnetic order is undecided, since the lowest states are too close to rank with confidence. DFT often gives a metal weak moments that the real one lacks, so this one's may not be real."]}, "run_times": {"this_property": ["Our DFT code, r²SCAN single point with density of states, 2 runs (29 atoms, 100 k-points, 486-point k-mesh for the density of states, spin-polarised): 4.9 to 7.3 min each on 16 vCPUs (AMD EPYC)."]}}